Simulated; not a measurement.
{"formula": "HfTi4Zn", "space_group": "P4/mmm", "property": "electric field gradients and quadrupole couplings", "method": {"name": "r²SCAN", "program": "dft", "known_error": "In our tests on 74 crystals, 83 quadrupole couplings of various elements lay typically 10% from the measured ones, and within 25% four times in five, though small ones can be far off."}, "notes": ["The gradients are for atoms at rest. Vzz is the tensor's principal value of largest size. A coupling is the size of eQVzz/h, for the isotope's tabulated quadrupole moment Q (Stone, IAEA, INDC(NDS)-0833, 2021). A site's number counts its element's sites in the structure's order.", "Spin–orbit coupling is left out, which can move the gradients at and beside Hf. In our tests it moved some heavy elements' by next to nothing, and Bi's in Bi₂Se₃ by over half."], "caution": "Some of these results are doubtful; see the notes after them.", "values": {"sites": {"Hf": {"Vzz_1e21_V_per_m2": -9.52, "asymmetry": 0.0, "isotope": "177Hf", "quadrupole_coupling_size_MHz": 776, "highest_NQR_line_MHz": 166}, "Ti1": {"Vzz_1e21_V_per_m2": 0.93, "asymmetry": 0.0, "isotope": "49Ti", "quadrupole_coupling_size_MHz": 5.56, "highest_NQR_line_MHz": 1.19}, "Ti2": {"Vzz_1e21_V_per_m2": 0.16, "asymmetry": 0.0, "isotope": "49Ti", "quadrupole_coupling_size_MHz": 0.957, "highest_NQR_line_MHz": 0.205}, "Zn": {"Vzz_1e21_V_per_m2": -1.73, "asymmetry": 0.0, "Vzz_axis": "along c", "isotope": "67Zn", "quadrupole_coupling_size_MHz": 5.09, "highest_NQR_line_MHz": 1.53}}}, "structure": {"cell": {"a": 2.997, "c": 11.726}, "sites": [["Hf", "1a", 0, 0, 0], ["Ti", "2g", 0, 0, 0.3506], ["Ti", "2h", 0.5, 0.5, 0.1885], ["Zn", "1d", 0.5, 0.5, 0.5]], "relaxed_in": "r²SCAN", "starting_structure": "a calculated one from the Alexandria database"}, "ground_state": {"method": "r²SCAN", "program": "dft", "energy_above_hull_meV_per_atom": 67, "magnetic_order": "none"}, "notes_on_the_results": {"notes": ["At Hf, Ti1 and Ti2, a coarser mesh of k-points may change the gradient by up to a quarter, or by 0.04 × 10²¹ V/m² where it is small."]}, "run_times": {"this_property": ["r²SCAN single point with electric field gradients (6 atoms, 3,610 k-points): 12 s on 16 vCPUs (AMD EPYC).", "r²SCAN single point with electric field gradients (6 atoms, 1,800 k-points): 29 s on 4 vCPUs (AMD EPYC).", "Together these used 5.1 vCPU-minutes."]}}